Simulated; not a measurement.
{"formula": "Cs2Sn(IO3)6", "space_group": "R-3", "property": "relaxed structure and formation energy", "method": {"name": "r²SCAN", "program": "our DFT code", "known_error": "On oxides and halides in our tests, it missed measured formation enthalpies by 0.07 eV per atom and volumes by 1% on average. Its competing phases and elements may have used any of our builds. Put on one zero, their energies agreed within 0.13 meV per atom in nine of ten, but about one magnetic run in fifty ended in another state."}, "notes": ["A learned potential took the relaxation's first steps, and DFT finished it. No distortion of lower symmetry was looked for, except any that an order of spins or orbitals brings, so the crystal may be unstable against one.", "The values with spin–orbit coupling rest on a further run, with no atom moved. All the others leave it out. In our tests on six compounds, our DFT code and VASP differed by 0.01 eV per atom on average in the coupling's effect on the formation energy.", "The hull is built from a list of measured and predicted phases of these elements, in the same method. Most of those were relaxed by a learned potential and then loosely by DFT, which in a few left the potential's cell as it was.", "A label such as O1 counts that element's sites, in the structure's order.", "The formation energy is relative to bcc Cs, grey Sn, solid I₂ and O₂ molecules.", "Our list of phases has no other structure of this formula, so none was compared.", "The gap in r²SCAN is typically 20 to 30% too narrow, by our tests."], "values": {"formation_energy_eV_per_atom": -0.733, "energy_above_hull_meV_per_atom": 0, "cohesive_energy_eV_per_atom": 3.08, "band_gap_eV": 3.74, "gap_is_direct": false, "least_direct_gap_eV": 3.85, "density_g_per_cm3": 5.05, "volume_Å3_per_atom": 17.48, "magnetic_order": "none", "formation_energy_with_spin_orbit_eV_per_atom": -0.719, "band_gap_with_spin_orbit_eV": 3.69, "least_direct_gap_with_spin_orbit_eV": 3.8, "dimensions_of_bonding": 3, "is_polar": false, "nearest_neighbours_Å": {"I–O": 1.79, "Sn–O": 2.05, "Cs–O": 3.14}, "neighbours": {"Cs": "12 O (6 at 3.14, 3 at 3.16 and 3 at 3.64 Å) [3 more O at 4.31 Å]", "Sn": "6 O at 2.05 Å [SnO₆ octahedron, angles 85 to 95°]", "I": "3 O (1 at 1.79, 1 at 1.81 and 1 at 1.87 Å) [IO₃ trigonal pyramid]", "O1": "1 I at 1.81 Å and 1 Cs at 3.14 Å", "O2": "1 I at 1.87 Å, 1 Sn at 2.05 Å (I–O–Sn 136°) and 1 Cs at 3.14 Å", "O3": "1 I at 1.79 Å and 2 Cs at 3.16 and 3.64 Å"}, "shortest_distances_of_other_pairs_Å": {"Cs–Cs": 3.81, "Cs–Sn": 4.0, "Cs–I": 4.03}, "lowest_mixture_of_other_formulas": [{"formula": "Cs2I4O11", "space_group": "P2_1/c", "share_of_atoms": 0.63, "formation_energy_eV_per_atom": -0.713, "structure_is_from": "the Materials Project"}, {"formula": "I2O5", "space_group": "P2_1/c", "share_of_atoms": 0.259, "formation_energy_eV_per_atom": -0.221, "structure_is_from": "the Materials Project"}, {"formula": "SnO2", "space_group": "P4_2/mnm", "share_of_atoms": 0.111, "formation_energy_eV_per_atom": -1.869, "structure_is_from": "the Materials Project"}], "energy_above_that_mixture_meV_per_atom": -19}, "structure": {"cell": {"a": 11.768, "c": 11.804}, "sites": [["Cs", "6c", 0, 0, 0.3385], ["Sn", "3a", 0, 0, 0], ["I", "18f", 0.0227, 0.4065, 0.7766], ["O", "18f", 0.0348, 0.5738, 0.3598], ["O", "18f", 0.0557, 0.1544, 0.1094], ["O", "18f", 0.0594, 0.5375, 0.13]], "relaxed_in": "r²SCAN", "before_relaxation": {"source": "a calculated one from the Materials Cloud three-dimensional crystals database, as copied in the data set Massive Atomic Diversity", "space_group": "R-3", "cell": {"a": 11.588, "c": 11.499}, "sites": [["Cs", "6c", 0, 0, 0.3382], ["Sn", "3a", 0, 0, 0], ["I", "18f", 0.0192, 0.3987, 0.7802], ["O", "18f", 0.0352, 0.5791, 0.3693], ["O", "18f", 0.0617, 0.156, 0.1145], ["O", "18f", 0.0685, 0.5374, 0.1254]]}}, "notes_on_the_results": {"notes": ["Through its 6 O, Sn shares corners with 6 I. Through its 3 O, I shares a corner with 1 Sn. That count leaves out Cs.", "The relaxed crystal is itself among the listed phases, one built by analogy with a form of Cs₂InI₆O₁₈.", "No moments survive from a start with parallel spins.", "The band gap is indirect, from a point near k = (0.2, 0.2, 0) to the zone-boundary point k = (0, 1, 0.5). The least direct gap lies at a point near k = (0.17, −0.05, 0.04). Here k is in the reciprocal axes of the conventional cell."]}, "run_times": {"relaxation_and_ground_state": ["The learned potential PET-MAD, first guess at the structure, which DFT may not use (27 atoms): 18 s on 4 vCPUs (Intel Xeon).", "Our DFT code, r²SCAN single point, 2 runs (27 atoms): 8 s (100 k-points) and 9 s (3×3×3 k-mesh, spin-polarised) on 16 vCPUs (AMD EPYC).", "Our DFT code, r²SCAN single point (27 atoms, 3×3×3 k-mesh): 10 s on 4 vCPUs (AMD EPYC).", "Our DFT code, r²SCAN relaxation (27 atoms, 3×3×3 k-mesh, 7 steps): 12 s on 16 vCPUs (AMD EPYC).", "Our DFT code, r²SCAN single point with band energies, 3 runs (27 atoms, 3×3×3 k-mesh): from 8 s (bands at 15 k-points) to 11 s (bands at 27 k-points) on 16 vCPUs (AMD EPYC), summing to 28 s.", "Our DFT code, r²SCAN+SOC single point with band energies (27 atoms, 3×3×3 k-mesh, bands at 10 k-points): 23 s on 16 vCPUs (AMD EPYC).", "Together these used 23 vCPU-minutes."]}}